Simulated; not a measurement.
{"material": "Al0.75Sc0.25N with Si on 6.25% of the cation sites and compensating vacancies on 2.08% of the cation sites, stress-free", "wanted": "its permittivity, stiffness and piezoelectric constants", "series": ["Wurtzites with 3 Si on cation sites and 1 cation vacancy, in a cell of 48 formula units, stress-free: the host changes", "Al0.75Sc0.25N with 3 X on cation sites and 1 cation vacancy, in a cell of 48 formula units, stress-free: the element X changes", "Al0.75Sc0.25N with 3n Si on cation sites and n cation vacancies, in a cell of 48 formula units, stress-free: the number n changes"], "method": "Plane-wave PAW DFT in our DFT code, at 0 K, in a neutral periodic cell of 48 formula units, Al32Sc12Si3N48, with a smooth cutoff centred at 570 eV (510 in HSE06). Structures were searched with the learned potential PET-MAD, and relaxed on the forces of r²SCAN+rVV10. The cations are in one fixed quasi-random arrangement. Vacancies and guest anions are on the lowest sites that a search of the stress-free phase found. The cell's a and c are relaxed, and it keeps its hexagonal shape. Values in r²SCAN, PBEsol, LDA and HSE06 are each relaxed again in that functional, on its own lattice. Gaps are between the last filled and the first empty level on four k-points that include Γ, after a search for lower electronic states. Optical permittivities and Born charges are by perturbation theory, on k-points that our DFT code refines. The ions' harmonic response, the stiffness and the Berry phases are by finite differences on the k-point (¼, ¼, ¼), and in HSE06 on those four points.", "definitions": "Permittivities are relative and at fixed strain, stiffnesses are at fixed field, and piezoelectric constants are the proper ones. All are those of one domain, with no part from moving walls, hopping defects or a change of phase. Axis 3 is c, from a cation to the anion that it bonds along c, and the tensors are averaged about it. d33f = e33/C33 and e31f = e31 − e33·C13/C33 are a clamped film's, kt² = e33²/(e33² + ε₀·ε33·C33), and the sound speed is the longitudinal one at open circuit. The effective polar frequency is that at which one vibration with all the Born charges' strength would give the ions' part of the permittivity. The shifts are means along axis 3, for a field or a strain along it, and linearity is tested only there. Coordinations are Hoppe's effective ones.", "known_errors": ["Mean errors of r²SCAN+rVV10 against measurements at room temperature, with marks that were set beforehand: undoped wurtzites' stiffness, 5% on 15 values (mark 10%); undoped wurtzites' piezoelectric constants, 17% on 6 values (mark 20%); undoped wurtzites' static permittivity, 8% on 5 values (mark 15%); AlScN's stiffness, 5% on 14 values (mark 10%) and 8% on 6 changes with doping (mark 50%); AlScN's piezoelectric constants e, 10% on 11 values (mark 20%) and 22% on 2 changes with doping (mark 50%); AlScN's piezoelectric constants d, 13% on 7 values (mark 30%); d33 in wurtzite alloys other than AlScN, 57% on 4 values (mark 30%), which misses; their gain in d33, 37% on 6 changes with doping (mark 50%); AlN alloys' coupling, 36% on 7 values (mark 30%) and 65% on 2 changes with doping (mark 50%), which misses; AlN alloys' sound speed, 6% on 5 values (mark 7%) and 20% on 3 changes with doping (mark 50%); AlN alloys' static permittivity, 19% on 8 values (mark 20%); wurtzites' optical permittivity, 12% on 11 values (mark 10%) and 37% on 5 changes with doping (mark 50%), which misses.", "For AlN and its alloys alone, the sizes were off by these amounts: static permittivity −35 to +15% (9 values); constants e −13 to +24% (14 values); constants d −22 to +28% (9 values); coupling −4 to +94% (7 values); stiffness −16 to +14% (19 values); optical permittivity −6 to −3% (3 values).", "Most alloys' measured values are films' or resonators', and laboratories differ by up to about half, so that error may not all be the method's. Strained films, GaN's piezoelectric constants and hosts other than AlN, GaN and ZnO weren't checked against measurements.", "Against denser k-meshes, in three alloys, the semilocal permittivities, stiffnesses and e33 moved by 0.2% at most, and the shears' e by under 2%.", "In 8 polar cells VASP, along our DFT code's patterns of shifts, differed on average by 12.6% in the ions' part of ε33, 1.2% in e33 and 0.3% in C33.", "In 12 nitride alloys, the standard deviation between two or three quasi-random arrangements was 0 to 8% in e33, 1 to 12% in d33f and 0 to 5% in ε33."], "phases": {"wurtzite": {"static_permittivity_33": {"r²SCAN+rVV10": 12.28, "r²SCAN": 12.24, "PBEsol": 13.14, "LDA": 12.93, "HSE06": 12.07}, "static_permittivity_11": {"r²SCAN+rVV10": 9.26, "r²SCAN": 9.29, "PBEsol": 9.82, "LDA": 9.62, "HSE06": 9.1}, "optical_permittivity_33": {"r²SCAN+rVV10": 5.02, "r²SCAN": 5.0, "PBEsol": 5.49, "LDA": 5.43, "HSE06": 4.8}, "optical_permittivity_11": {"r²SCAN+rVV10": 4.8, "r²SCAN": 4.78, "PBEsol": 5.21, "LDA": 5.16, "HSE06": 4.6}, "e33_C_per_m2": {"r²SCAN+rVV10": 2.23, "r²SCAN": 2.14, "PBEsol": 2.36, "LDA": 2.47, "HSE06": 2.23}, "e31_C_per_m2": {"r²SCAN+rVV10": -0.59, "r²SCAN": -0.56, "PBEsol": -0.61, "LDA": -0.64, "HSE06": -0.58}, "e15_C_per_m2": {"r²SCAN+rVV10": -0.28, "r²SCAN": -0.26, "PBEsol": -0.29, "LDA": -0.3, "HSE06": -0.27}, "d33_pm_per_V": {"r²SCAN+rVV10": 14.0, "r²SCAN": 13.1, "PBEsol": 17.3, "LDA": 18.0, "HSE06": 14.1}, "d31_pm_per_V": {"r²SCAN+rVV10": -4.8, "r²SCAN": -4.5, "PBEsol": -5.9, "LDA": -6.1, "HSE06": -4.8}, "d15_pm_per_V": {"r²SCAN+rVV10": -2.8, "r²SCAN": -2.6, "PBEsol": -3.1, "LDA": -3.1, "HSE06": -2.6}, "d33f_pm_per_V": {"r²SCAN+rVV10": 9.25, "r²SCAN": 8.79, "PBEsol": 10.9, "LDA": 11.12, "HSE06": 9.31}, "e31f_C_per_m2": {"r²SCAN+rVV10": -1.69, "r²SCAN": -1.58, "PBEsol": -1.88, "LDA": -2.02, "HSE06": -1.68}, "thickness_coupling_kt2_percent": {"r²SCAN+rVV10": 16.0, "r²SCAN": 14.8, "PBEsol": 18.1, "LDA": 19.4, "HSE06": 16.3}, "C33_GPa": {"r²SCAN+rVV10": 241, "r²SCAN": 244, "PBEsol": 216, "LDA": 223, "HSE06": 240}, "C11_GPa": {"r²SCAN+rVV10": 324, "r²SCAN": 323, "PBEsol": 304, "LDA": 318, "HSE06": 326}, "C12_GPa": {"r²SCAN+rVV10": 145, "r²SCAN": 141, "PBEsol": 141, "LDA": 150, "HSE06": 144}, "C13_GPa": {"r²SCAN+rVV10": 119, "r²SCAN": 116, "PBEsol": 117, "LDA": 124, "HSE06": 119}, "C44_GPa": {"r²SCAN+rVV10": 101, "r²SCAN": 101, "PBEsol": 93, "LDA": 97, "HSE06": 102}, "sound_speed_along_c_km_per_s": {"r²SCAN+rVV10": 9.26, "r²SCAN": 9.26, "PBEsol": 8.89, "LDA": 8.98, "HSE06": 9.25}, "gap_eV": {"r²SCAN+rVV10": 3.13, "r²SCAN": 3.15, "PBEsol": 2.72, "LDA": 2.7, "HSE06": 4.04}, "lattice_constants_A": {"r²SCAN+rVV10": [3.212, 4.992], "r²SCAN": [3.216, 5.006], "PBEsol": [3.218, 4.986], "LDA": [3.194, 4.939], "HSE06": [3.214, 4.992]}, "what_explains_them_in_r²SCAN+rVV10": {"c_over_a": 1.554, "mean_u": 0.3927, "least_and_most_buckling_of_a_column_A": [0.04, 0.7], "volume_per_cation_site_A3": 22.31, "density_g_per_cm3": 3.349, "by_element": {"Al": {"coordination": 3.9, "bond_A": 1.897, "bader_charge_e": 2.5, "born_charge_11_33_e": [2.62, 2.73], "shift_against_N_pm_per_MV_per_cm": 0.26, "shift_against_N_pm_per_percent_of_strain": 1.03}, "Sc": {"coordination": 4.0, "bond_A": 2.076, "bader_charge_e": 1.89, "born_charge_11_33_e": [3.0, 3.29], "shift_against_N_pm_per_MV_per_cm": 0.45, "shift_against_N_pm_per_percent_of_strain": 2.24}, "Si": {"coordination": 3.8, "bond_A": 1.772, "bader_charge_e": 3.13, "born_charge_11_33_e": [3.2, 3.39], "shift_against_N_pm_per_MV_per_cm": 0.22, "shift_against_N_pm_per_percent_of_strain": 0.39}, "N": {"coordination": 3.6, "bond_A": 1.912, "bader_charge_e": -2.33, "born_charge_11_33_e": [-2.7, -2.85]}}, "largest_shear_stress_that_the_held_shape_leaves_GPa": 1.8, "vacancies'_and_guest_anions'_sites": [{"what": "cation vacancy", "bonded_sites": ["N", "N", "N", "N"], "nearest_dopant_A": 3.1}], "effective_polar_frequency_11_33_per_cm": [617, 511], "ions'_part_of_the_permittivity_33": {"linear": 7.26, "between fields of ±1 MV/cm": 7.25}, "with_the_ions_clamped": {"e33_C_per_m2": -0.5, "C33_GPa": 399}, "ions'_part_of_e33_C_per_m2": {"linear": 2.73, "between strains of ±0.5%": 2.73}}}}, "changes": {"from": "AlN with Sc on 25% of the cation sites, stress-free", "the wurtzite phase's static permittivity along c": {"r²SCAN+rVV10": 0.31, "r²SCAN": 0.26, "PBEsol": 0.34, "LDA": 0.35, "HSE06": 0.21, "methods_agree_on_the_sign": "yes"}, "the wurtzite phase's e33, in C/m²": {"r²SCAN+rVV10": -0.02, "r²SCAN": -0.03, "PBEsol": 0.0, "LDA": -0.02, "HSE06": -0.04, "methods_agree_on_the_sign": "too close to tell"}, "the wurtzite phase's d33 with its plane clamped, in pm/V": {"r²SCAN+rVV10": 0.19, "r²SCAN": 0.13, "PBEsol": 0.35, "LDA": 0.28, "HSE06": 0.11, "methods_agree_on_the_sign": "yes"}, "the wurtzite phase's thickness coupling kt², in %": {"r²SCAN+rVV10": -0.1, "r²SCAN": -0.2, "PBEsol": 0.1, "LDA": -0.1, "HSE06": -0.3, "methods_agree_on_the_sign": "too close to tell"}, "the wurtzite phase's C33, in GPa": {"r²SCAN+rVV10": -7, "r²SCAN": -7, "PBEsol": -8, "LDA": -7, "HSE06": -6, "methods_agree_on_the_sign": "yes"}}, "r²SCAN+rVV10_structure_of_the_wurtzite_phase": {"cell_A": [[9.637, 0.0, 0.0], [0.0, 11.128, 0.0], [0.0, 0.0, 9.985]], "fractional_positions": {"Al": "0.9988 0.0043 0.0015; 0.1608 0.2533 0.0038; 0.9978 0.1637 0.2522; 0.1603 0.4156 0.2474; 0.9930 0.0017 0.5047; 0.1538 0.2532 0.5008; 0.9951 0.1708 0.7536; 0.1586 0.4148 0.7541; 0.9993 0.5024 0.0001; 0.1533 0.9170 0.2595; 0.9953 0.4953 0.5006; 0.1580 0.7518 0.5046; 0.9900 0.6641 0.7493; 0.1587 0.9186 0.7482; 0.3301 0.1714 0.2616; 0.5091 0.2476 0.4984; 0.3362 0.5011 0.0132; 0.5025 0.7488 0.9958; 0.5086 0.9192 0.2581; 0.5116 0.7502 0.5063; 0.5061 0.9128 0.7468; 0.8339 0.2477 0.0000; 0.6688 0.1568 0.2574; 0.6757 0.9978 0.5053; 0.8331 0.2512 0.5034; 0.6724 0.1655 0.7506; 0.8391 0.7471 0.0021; 0.8407 0.9163 0.2561; 0.6789 0.5006 0.5094; 0.8335 0.7506 0.5015; 0.6802 0.6699 0.7521; 0.8400 0.9151 0.7510", "Sc": "0.1571 0.7510 0.9919; 0.3337 0.0038 0.0092; 0.5029 0.2618 0.0128; 0.3328 0.9939 0.4828; 0.3262 0.1628 0.7380; 0.5042 0.4149 0.7225; 0.3320 0.6730 0.2455; 0.3363 0.4913 0.4728; 0.3323 0.6664 0.7372; 0.6729 0.9983 0.9967; 0.8274 0.4120 0.2454; 0.6672 0.6644 0.2436", "Si": "0.0001 0.6680 0.2539; 0.8375 0.4193 0.7532; 0.6638 0.5061 0.9948", "N": "0.9992 0.0019 0.1931; 0.1597 0.2489 0.1952; 0.9939 0.1642 0.4441; 0.1435 0.4096 0.4347; 0.9962 0.0074 0.6944; 0.1447 0.2574 0.6895; 0.9971 0.1700 0.9435; 0.1623 0.4188 0.9472; 0.0042 0.5183 0.1907; 0.1419 0.7542 0.2035; 0.9971 0.6618 0.4355; 0.1432 0.9105 0.4466; 0.9901 0.4956 0.6967; 0.1441 0.7540 0.6964; 0.9841 0.6562 0.9348; 0.1564 0.9274 0.9374; 0.3267 0.9951 0.2283; 0.5015 0.2151 0.2051; 0.3280 0.1827 0.4549; 0.5218 0.4127 0.4966; 0.3328 0.9791 0.6939; 0.5119 0.2334 0.6908; 0.3220 0.1782 0.9453; 0.5100 0.4419 0.9404; 0.3167 0.4989 0.2014; 0.5043 0.7664 0.1823; 0.3343 0.6840 0.4620; 0.5219 0.9098 0.4464; 0.3119 0.4917 0.6862; 0.5221 0.7496 0.6944; 0.3402 0.6633 0.9537; 0.5009 0.9065 0.9344; 0.6761 0.9925 0.2049; 0.8326 0.2345 0.1879; 0.6750 0.1619 0.4497; 0.8334 0.4148 0.4516; 0.6755 0.9989 0.6992; 0.8333 0.2644 0.6985; 0.6777 0.1740 0.9358; 0.8277 0.4204 0.9362; 0.6746 0.5018 0.1626; 0.8559 0.7511 0.1950; 0.6724 0.6625 0.4525; 0.8363 0.9136 0.4467; 0.7004 0.5072 0.7009; 0.8372 0.7528 0.6907; 0.6732 0.6629 0.9463; 0.8499 0.9062 0.9407"}}, "run_times": ["one phase's search with PET-MAD, and its r²SCAN+rVV10 relaxations in our DFT code, 2 runs (95 atoms): 399 to 971 s each on 4 vCPUs (AMD EPYC).", "r²SCAN+rVV10 relaxations and responses to fields and strains, for 1 phase, in our DFT code (95 atoms): 813 s on 16 vCPUs (AMD EPYC).", "the phases relaxed again in r²SCAN, in our DFT code, with steps from PET-MAD (95 atoms): 51 s on 8 vCPUs (AMD EPYC).", "r²SCAN relaxations and responses to fields and strains, for 1 phase, in our DFT code (95 atoms): 565 s on 16 vCPUs (AMD EPYC).", "the phases relaxed again in PBEsol, in our DFT code, with steps from PET-MAD (95 atoms): 53 s on 8 vCPUs (AMD EPYC).", "PBEsol relaxations and responses to fields and strains, for 1 phase, in our DFT code (95 atoms): 386 s on 16 vCPUs (AMD EPYC).", "the phases relaxed again in LDA, in our DFT code, with steps from PET-MAD (95 atoms): 50 s on 8 vCPUs (AMD EPYC).", "LDA relaxations and responses to fields and strains, for 1 phase, in our DFT code (95 atoms): 364 s on 16 vCPUs (AMD EPYC).", "HSE06 relaxations and responses to fields and strains, for 1 phase, in our DFT code (95 atoms): 136 s on one H200."]}